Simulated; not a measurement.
{"formula": "BrCl", "space_group": "Cmcm", "property": "dielectric response", "method": {"name": "r²SCAN perturbation theory for the field, and r²SCAN+rVV10 finite displacements for the vibrations, at 0 K", "program": "dft", "known_error": "In our tests against measurements, in r²SCAN, electronic permittivities of main-group and closed-shell compounds were typically 4% too high (65 crystals)."}, "notes": ["The indices and the reflectance, at normal incidence, hold well below the gap and above the vibrations, and the polarisability is by Clausius and Mossotti's relation. A single permittivity is a mean over directions, and the single index and the reflectance follow from the mean electronic permittivity. The principal indices are listed lowest first, and the birefringence is their spread.", "Tensors have x along a and y in the plane of a and b, and a Born tensor is that of the atom at its site's listed position, with a row for each direction of the field.", "The listed frequencies are harmonic, at Γ and transverse, with each degenerate set given once. Stability away from Γ wasn't calculated.", "The remaining notes are on the crystal's structure and ground state.", "The gap of a halide in r²SCAN+rVV10 is typically 25 to 35% too narrow, by our tests."], "caution": "Some of these results are doubtful; see the notes after them.", "structure": {"cell": {"a": 6.391, "b": 4.568, "c": 7.703}, "sites": [["Br", "4a", 0, 0, 0], ["Cl", "4c", 0, 0.3131, 0.25]], "relaxed_in": "r²SCAN+rVV10", "starting_structure": "a calculated one from the Materials Project"}, "values": {"static_permittivity": null, "electronic_permittivity": 5.18, "ionic_permittivity": null, "refractive_index": 2.28, "principal_refractive_indices": [1.607, 1.954, 3.022], "birefringence": 1.414, "reflectance_below_the_gap": 0.152, "electronic_polarisability_Å3_per_formula_unit": 7.81, "static_permittivity_tensor": null, "electronic_permittivity_tensor": [[2.58, 0, 0], [0, 3.82, 0], [0, 0, 9.13]], "born_charges_e": [{"site": "Br", "mean": 1.4, "tensor": [[-0.02, 0, 0], [0, 0.54, 1.21], [0, 3.35, 3.69]]}, {"site": "Cl", "mean": -1.4, "tensor": [[0.02, 0, 0], [0, -0.54, 0], [0, 0, -3.69]]}], "infrared_active_frequencies_cm-1": [29, 139, 150, 166, 273], "permittivity_that_each_adds": null, "other_optical_frequencies_cm-1": [58, 94, 227, 278], "highest_polar_longitudinal_frequency_cm-1": 281}, "ground_state": {"method": "r²SCAN+rVV10", "program": "dft", "energy_above_hull_meV_per_atom": 0, "magnetic_order": "none"}, "notes_on_the_results": {"notes": ["The static permittivity is too unsure to count as a result. It rests on a polar vibration so soft, at 29 cm⁻¹, that a small error in the forces would change it by more than a fifth. As calculated, the static permittivity would be 2.58 along a, 4.38 along b and 474 along c, with a mean of 160. The polar vibrations' mean frequency, weighted by what each adds and taken over inverse squares, is only roughly 29 cm⁻¹.", "The lowest optical vibration's kinetic energy is 87% Br and 13% Cl, and the highest one's 100% Cl.", "The structure's symmetry forbids piezoelectricity.", "The remaining notes are on the crystal's structure and ground state.", "The crystal's relaxation began in space group Cmc2_1 with 4 atoms in the primitive cell, and ended within 0.03 Å of the higher symmetry of space group Cmcm."]}, "run_times": {"this_property": ["r²SCAN+rVV10 finite-difference Γ-point phonons with their ground state (4 atoms, 144 k-points): 13 s on 16 vCPUs (AMD EPYC).", "r²SCAN DFPT permittivity and Born charges with their ground state (4 atoms, 144 k-points, further k-points of its own for the field's response): 16 s on 4 vCPUs (AMD EPYC).", "Together these used 4.5 vCPU-minutes."]}}